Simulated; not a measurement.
{"formula": "Nb2Fe3Al", "space_group": "P6_3/mmc", "property": "relaxed structure and formation energy", "method": {"name": "r²SCAN", "program": "dft", "known_error": "On magnetic metals in our tests, it missed measured formation enthalpies by 0.08 eV per atom and volumes by 2% on average. Its competing phases and elements may have used any of our builds. Put on one zero, their energies agreed within 0.13 meV per atom in nine of ten, but about one magnetic run in fifty ended in another state."}, "notes": ["A learned potential took the relaxation's first steps, and DFT finished it. No distortion of lower symmetry was looked for, except any that an order of spins or orbitals brings, so the crystal may be unstable against one.", "The hull is built from a list of measured and predicted phases of these elements, in the same method. Most of those were relaxed by a learned potential and then loosely by DFT, which in a few left the potential's cell as it was.", "In our tests the cohesive energies of 22 transition metals missed by 0.4 eV per atom on average, and a compound carries its elements' errors in proportion.", "The states at the Fermi level are averaged over about 0.1 eV.", "The formation energy is relative to bcc Nb, ferromagnetic bcc Fe and fcc Al.", "Our list of phases has no other structure of this formula, so none was compared.", "r²SCAN puts the magnetic metals Cr, Fe and Co too low in energy beside many of their compounds, so one that has been made can seem unstable, most of all where that element is among its competing phases. In our tests, the formation energies of CoSb, Co₂P, Zr₂Co, HfCo₂, FeGe, FeSi and Cr₃Si lay about 0.1 to 0.2 eV per atom above measured ones, but those of Pt's alloys with Cr or Fe (CrPt₃, FePt, FePt₃ and Fe₃Pt) lay about as far below.", "r²SCAN can give a metal moments that are too large, or that the real one lacks, and can choose the wrong order."], "structure": {"cell": {"a": 4.872, "c": 8.106}, "sites": [["Nb", "4f", "1/3", "2/3", 0.0627], ["Fe", "6h", 0.8284, 0.6568, 0.25], ["Al", "2a", 0, 0, 0]], "relaxed_in": "r²SCAN", "before_relaxation": {"source": "a calculated one, made by putting other elements into a structure from the Materials Project or the Crystallography Open Database and relaxing it with the learned potential PET-OMat", "space_group": "P6_3/mmc", "cell": {"a": 4.872, "c": 8.018}, "sites": [["Nb", "4f", "1/3", "2/3", 0.0654], ["Fe", "6h", 0.8268, 0.6536, 0.25], ["Al", "2a", 0, 0, 0]]}}, "values": {"formation_energy_eV_per_atom": -0.203, "energy_above_hull_meV_per_atom": 0, "cohesive_energy_eV_per_atom": 5.28, "band_gap_eV": 0.0, "states_at_fermi_level_per_eV_per_atom": 0.86, "unenhanced_sommerfeld_coefficient_mJ_per_K2_per_mol_of_atoms": 2.03, "density_g_per_cm3": 7.58, "volume_Å3_per_atom": 13.89, "magnetic_order": "antiferromagnetic", "kind_of_order_is_decided_in_this_method": true, "net_moment_μB_per_formula_unit": 0.0, "dimensions_of_bonding": 3, "is_polar": false, "nearest_neighbours_Å": {"Fe–Fe": 2.36, "Fe–Al": 2.49, "Nb–Al": 2.86}, "neighbours": {"Nb": "3 Al at 2.86 Å, 9 Fe (6 at 2.87 and 3 at 2.88 Å) and 4 Nb (3 at 2.99 and 1 at 3.04 Å)", "Fe": "4 Fe (2 at 2.36 and 2 at 2.51 Å), 2 Al at 2.49 Å and 6 Nb (4 at 2.87 and 2 at 2.88 Å) [icosahedron]", "Al": "6 Fe at 2.49 Å and 6 Nb at 2.86 Å [icosahedron]"}, "lowest_mixture_of_other_formulas": [{"formula": "Nb2Al", "space_group": "P4_2/mnm", "share_of_atoms": 0.4, "formation_energy_eV_per_atom": -0.349, "structure_is_from": "the Materials Project"}, {"formula": "NbFe5", "space_group": "F-43m", "share_of_atoms": 0.4, "formation_energy_eV_per_atom": -0.019, "structure_is_from": "Alexandria"}, {"formula": "Fe5Al", "space_group": "C2/m", "share_of_atoms": 0.2, "formation_energy_eV_per_atom": -0.138, "structure_is_by_analogy": true}], "energy_above_that_mixture_meV_per_atom": -28}, "notes_on_the_results": {"notes": ["The relaxed crystal is itself among the listed phases, one from Alexandria."]}, "run_times": {"relaxation_and_ground_state": ["The learned potential PET-OMat, first guess at the structure, which DFT may not use (12 atoms): 14 s on 4 vCPUs (AMD EPYC).", "r²SCAN single point, 6 runs (12 atoms): from 9 s (75 k-points, spin-polarised) to 26 s (320 k-points, spin-polarised, light settings) on 4 vCPUs (AMD EPYC), summing to 1.8 min.", "r²SCAN single point, 16 runs (spin-polarised): from 9 s (24 atoms, 160 k-points, light settings) to 45 s (12 atoms, 320 k-points, light settings) on 16 vCPUs (AMD EPYC), summing to 5.2 min.", "r²SCAN relaxation, 3 runs (12 atoms, 320 k-points, spin-polarised): from 13 s (5 steps) to 37 s (6 steps) on 16 vCPUs (AMD EPYC), summing to 67 s.", "r²SCAN single point, 2 runs (12 atoms, 320 k-points, spin-polarised, light settings): 41 to 46 s each on 4 vCPUs (AMD EPYC).", "r²SCAN single point with band energies (12 atoms, 600 k-points, bands at 128 k-points, spin-polarised): 35 s on 16 vCPUs (AMD EPYC).", "Together these used 2.1 vCPU-hours."]}}